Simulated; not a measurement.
{"what": "Modifying a surface, as before an etch: added HF, on fluorinated rutile GeO₂(110), with 5.6 terminal F and 5.6 bridging F per nm²", "coverage": "6 HF molecules in the cell, which is 5.6 per nm², or 1 for each (1×1) cell of the unreconstructed face", "series": "The coverage changes, through 1, 2, 4, 6 and 8 in the cell.", "method": "Plane-wave PAW DFT in our DFT code, with a smooth cutoff centred on 570 eV, a Γ-centred 2×2 mesh, a dipole correction, and Gaussian smearing of 0.02 eV, extrapolated to zero. Slabs and gases were relaxed in r²SCAN+rVV10. RPBE, rev-vdW-DF2 and HSE06 are single points on the r²SCAN+rVV10 structures and lattice, and of those only rev-vdW-DF2 has dispersion. The cell keeps the untreated lattice, so a modified layer can be strained. Energies have no zero-point, thermal or spin–orbit terms, and none is a barrier. Each slab's energy had a search for lower electronic states, spin-polarised ones included (a lighter one in HSE06). Each gas is the lowest of a few shapes, in each functional's own lowest spin, which needn't be the measured ground state.", "starting_surface": "F₂₄Ge₄₈O₈₄, over 107.1 Å². The slab was cut from the bulk crystal, with 4 trilayers, of which the lowest 2 are held. Some of the top layer's O were each exchanged for two F, at places that were sought with the learned potential PET-MAD and ranked in r²SCAN+rVV10. Its back has the same ending, which is held too. Binding on this face changes with the number of layers. On the bare slab, split water is bound about 0.1 eV (7%) more weakly than with five or six.", "search": "Basin hopping with short anneals, on the learned potentials PET-MAD-XS and PET-MAD-S (1.6), which have no spin, tried 15,313 structures, with the added atoms on the surface, in its bonds and beneath it. From the lowest, 400 more were tried on another learned potential. The lowest structures at a neighbouring coverage (after a further search) were also tried here, first on a learned potential. The structure shown was missed by this coverage's own search, and found by a further search from a neighbouring coverage's lowest. The surface's own atoms could move, but none was added or lost. A structure didn't count if a molecule had come off (but for a hydride that hydrogen bonds hold), if two like added atoms had bonded, if one lay among the held atoms, or if it stood over 6 Å above the starting top. DFT calculated 25 of them and relaxed 23, with PET-MAD-S choosing the optimiser's steps. The lowest in this cell needn't be the real surface's form, nor one that it can reach.", "known_errors": "This surface's values haven't been checked against measurements. On elemental metals, r²SCAN+rVV10 overbound 14 measured adatoms by a mean 12% of their bonds (0.41 eV), and RPBE erred by 5%. Against nine measured enthalpies of reactions among main-group gases, the bare electronic energies were off by a mean 2% (0.16 eV) in r²SCAN+rVV10, 8% in RPBE, 5% in rev-vdW-DF2 and 2% in HSE06. Against four of tungsten's fluorides, which also lack spin–orbit coupling, r²SCAN+rVV10 overbound by a mean 7% (0.9 eV). Removal energies haven't been checked against measurements, and aren't etch rates. They can jump by several eV between coverages, with how well the hole heals. Of about 1,600 whose remaining atoms another calculation also reached, a fifth were over 10% lower with the rest in its lowest known form. RPBE's removal energies can be far below the others'. In one test each on Si, TiN and HfO₂, relaxing the slabs in RPBE at its own volume raised them by 1, 5 and 19% (up to 0.65 eV), which closed under a fifth of that difference. A second search, twice as hard and from another seed, ended over 0.05 eV a cell above or below the first in 3 of 78 plain overlayers, and in 33 of 76 rebuilt layers. Those 33 differed by a median 3% of the mean reaction energy (0.04 eV), and four by over 10%. On the same structures and one k-point, VASP differed from our DFT code by a mean 0.7% in both 173 reaction energies (0.01 eV) and 100 removal energies (0.03 eV). Lower structures can still have been missed. A rebuilt layer's shift of levels depends on the structure that its search ended in, which all the methods share. In 76 such layers a second search moved it by a mean 22% (0.24 eV) in r²SCAN+rVV10, and by up to 2 eV, with a change of sign. It moved 78 plain overlayers' shifts by a mean 4%, and seven of those by 0.05 to 0.5 eV.", "lowest_structure_in_r²SCAN+rVV10": "Back bonds broken in the cell: 8 (2 of them to the starting surface's bridging OH, NHₓ or F). Added atoms that lie beneath a neighbour, other than H on N, O or a halogen: 1. Atoms other than H, N, O, S and halogens that lie over 1.2 Å from the starting places that they best match: 1 Ge (up to 4.7 Å; 1 lifted by over 1.5 Å, and at most 3.5). Still whole: 1 of the 6 HF. Formed, and still on the surface: 1 H₃O⁺.", "reaction_energies_eV (negative is downhill)": [{"reaction": "HF(g) → HF(surface, split or whole)", "mean_from_the_starting_surface": {"r²SCAN+rVV10": -0.83, "RPBE": -0.45, "rev-vdW-DF2": -0.69, "HSE06": -0.64}, "methods_on_its_sign": "they agree", "mean_from_4_to_6_in_the_cell": {"r²SCAN+rVV10": -0.86, "RPBE": -0.32, "rev-vdW-DF2": -0.67, "HSE06": -0.65}}], "taking_off_an_atom": {"about": "The energy to take one atom of the surface into the gas, alone or with ligands from within 5 Å. PET-MAD-S ranked up to 12 unlike atoms that have enough within that reach, mostly with only their own and the nearest others, and DFT relaxed what the easiest of those left behind. That had no further search, so each value is an upper bound on its reaction's energy in this cell. A lone atom was taken from a modified site. Bonds and moves are net changes, since a like atom can drop into the hole. Only these products were tried.", "from_this_surface": [{"leaves_as": "GeF₄(g)", "its_unpaired_electrons_in_r²SCAN+rVV10": 0, "energy_eV": {"r²SCAN+rVV10": 0.69, "RPBE": -0.39, "rev-vdW-DF2": 0.39, "HSE06": 0.08}, "methods_on_the_sign": "they disagree, though the two with dispersion agree", "bonds_cut": {"Ge–F": 3, "F–H": 1}, "net_bonds_gained_by_the_rest": {"F–H": 1}, "its_ligands": "It had 4 of its 4 ligands, but by the net change it left 1 of those behind, and took 1 from other atoms.", "atoms_tried": 3, "largest_move_of_the_rest_Å": 1.98}, {"leaves_as": "H₂O(g)", "its_unpaired_electrons_in_r²SCAN+rVV10": 0, "energy_eV": {"r²SCAN+rVV10": 1.77, "RPBE": 1.23, "rev-vdW-DF2": 1.63, "HSE06": 1.56}, "methods_on_the_sign": "they agree", "bonds_cut": {"O–H": 1}, "net_bonds_gained_by_the_rest": {"F–H": 1}, "its_ligands": "It had 2 of its 2 ligands already.", "atoms_tried": 1, "largest_move_of_the_rest_Å": 2.82}]}, "the_modified_layer": {"about": "All in r²SCAN+rVV10, as means over each group. For the surface's own atoms, two numbers are the values before and after the modification. Bonds are judged by distance. A back bond joins two of the starting surface's atoms, other than H and terminal groups, and counts as broken once it's 25% longer or another atom has gone into it. ICOHP (more negative for a stronger covalent bond, and not a bond energy) and the bond order ICOBI come from our DFT code's own, still provisional projection, and compare only between bonds of the same elements. Bader's charges are left out where their basins are in doubt. Löwdin's depend on the projection, and show only trends.", "added_atoms": [{"atoms": "3 F, bonded to 1 Ge", "height_over_those_Å": 0.67, "Bader_charge_e": -0.7, "Löwdin_charge_e": -0.46, "F–Ge": {"length_Å": 1.72, "range_Å": [1.7, 1.76], "ICOHP_eV": -7.59, "ICOBI": 0.65}}, {"atoms": "1 F, bonded to 2 Ge", "height_over_those_Å": -0.09, "Bader_charge_e": -0.74, "Löwdin_charge_e": -0.43, "F–Ge": {"length_Å": 1.922, "ICOHP_eV": -4.37, "ICOBI": 0.35}}, {"atoms": "1 F, bonded to 1 Ge, with at least one of those over 0.6 Å above it", "height_over_those_Å": -0.7, "Bader_charge_e": -0.73, "Löwdin_charge_e": -0.49, "F–Ge": {"length_Å": 1.772, "ICOHP_eV": -6.56, "ICOBI": 0.54}}, {"atoms": "1 F, bonded to 1 H", "height_over_those_Å": -0.04, "Bader_charge_e": -0.76, "Löwdin_charge_e": -0.43, "F–H": {"length_Å": 0.961, "ICOHP_eV": -8.87, "ICOBI": 0.61}}, {"atoms": "5 H, bonded to 1 O", "height_over_those_Å": 0.1, "Bader_charge_e": 0.69, "Löwdin_charge_e": 0.44, "H–O": {"length_Å": 0.996, "ICOHP_eV": -8.85, "ICOBI": 0.69}}, {"atoms": "1 H, bonded to 1 F", "height_over_those_Å": 0.04, "Bader_charge_e": 0.76, "Löwdin_charge_e": 0.49, "H–F": {"length_Å": 0.961, "ICOHP_eV": -8.87, "ICOBI": 0.61}}], "lowest_and_highest_added_atom_over_the_starting_top_Å": [-2.77, 2.64], "mean_distance_to_the_nearest_like_added_atom_Å": {"H": 2.0, "F": 2.85}, "the_surface's_atoms": [{"atoms": "2 Ge, bonded to 1 F of the added atoms", "rise_Å": -0.07, "Bader_charge_e": [2.64, 2.67], "change_of_Löwdin_charge_e": 0.03, "back_bonds_an_atom": {"before": 5.0, "kept": 4.0, "broken": 1.0}, "kept_back_bonds": {"to": "O", "length_Å": [1.922, 1.882], "ICOHP_eV": [-5.27, -5.81], "ICOBI": [0.485, 0.531]}}, {"atoms": "1 lifted Ge, bonded to 4 F of the added atoms", "rise_Å": 3.51, "Bader_charge_e": [2.65, 2.77], "change_of_Löwdin_charge_e": 0.26, "back_bonds_an_atom": {"before": 6.0, "kept": 0.0, "broken": 6.0}}, {"atoms": "2 O, bonded to 1 H of the added atoms", "rise_Å": 0.06, "Bader_charge_e": [-1.3, -1.28], "change_of_Löwdin_charge_e": 0.07, "back_bonds_an_atom": {"before": 3.0, "kept": 2.0, "broken": 1.0}, "kept_back_bonds": {"to": "Ge", "length_Å": [1.894, 1.889], "ICOHP_eV": [-5.6, -5.59], "ICOBI": [0.506, 0.507]}}, {"atoms": "1 lifted O, bonded to 3 H of the added atoms", "rise_Å": 3.22, "Bader_charge_e": [-1.29, -1.21], "change_of_Löwdin_charge_e": 0.24, "back_bonds_an_atom": {"before": 3.0, "kept": 0.0, "broken": 3.0}}], "broken_back_bonds_in_the_cell": 8, "held_by_hydrogen_bonds_alone": {"H₃O⁺": 1, "HF": 1}}, "levels_eV": {"about": "The edges are the highest filled and lowest empty levels on the mesh, from the vacuum over the top face. The whole slab's are often states of its untreated back, so the upper half's take only levels with a third or more of their weight above about the starting slab's middle, and can jump by 1 eV or more as a level crosses that share. They are a thin slab's, which may be surface states, and aren't the bulk's ionisation energy or electron affinity.", "edges": {"r²SCAN+rVV10": {"before": {"whole_slab": [-9.72, -6.94], "upper_half": [-9.72, -6.94]}, "after": {"whole_slab": [-9.26, -6.45], "upper_half": [-9.26, -6.45]}}, "HSE06": {"before": {"whole_slab": [-10.74, -6.68], "upper_half": [-10.74, -6.68]}, "after": {"whole_slab": [-10.26, -6.18], "upper_half": [-10.26, -6.18]}}}, "rise_of_the_vacuum_level_over_the_held_atoms'_potential": {"r²SCAN+rVV10": -0.46, "RPBE": -0.45, "rev-vdW-DF2": -0.45, "HSE06": -0.46}}, "other_structures": {"others_that_r²SCAN+rVV10_relaxed_to_within_0.01_to_0.2_eV_a_cell": 3, "some_with_other_sites_or_bonds (which needn't be the next lowest)": [{"r²SCAN+rVV10_energy_above_this_one_eV_a_cell": 0.09, "added_atoms": "5 H bonded to 1 O; 4 F bonded to 1 Ge; 1 F bonded to 1 H; 1 F bonded to 2 Ge; 1 H bonded to 1 F. Broken bonds of the surface's own: 8."}, {"r²SCAN+rVV10_energy_above_this_one_eV_a_cell": 1.17, "added_atoms": "6 F bonded to 1 Ge; 5 H bonded to 1 O; 1 H bonded to 1 F. Broken bonds of the surface's own: 12. New ones: 2."}, {"r²SCAN+rVV10_energy_above_this_one_eV_a_cell": 1.6, "added_atoms": "4 H bonded to 1 F; 2 F bonded to 1 Ge; 2 F bonded to 1 Ge and 1 H; 2 F bonded to 1 H; 2 H bonded to 1 O. Broken bonds of the surface's own: 6. New ones: 2."}]}, "structure": {"about": "Relaxed in r²SCAN+rVV10, in Cartesian Å, and without its 84 deepest atoms.", "cell": [[10.619, 0.0, 0.0], [3.333, 10.083, 0.0], [0.0, 0.0, 32.0]], "added": ["F 7.34 9.45 17.63", "F 6.05 1.11 17.59", "H 5.48 2.54 17.55", "F 5.03 3.39 17.50", "H 3.73 3.42 16.76", "F 9.67 8.79 16.51", "F 4.24 1.29 15.87", "H 2.75 4.40 15.85", "H 2.52 2.81 15.82", "H 4.37 1.28 14.20", "F 2.38 4.10 13.12", "H 3.92 2.76 12.23"], "others": ["Ge 8.53 10.05 16.57", "O 2.79 3.56 16.39", "F 7.63 9.07 15.03", "F 6.53 0.72 15.02", "F 5.20 7.50 15.00", "F 8.82 2.50 14.99", "F 2.84 5.76 14.97", "F 11.24 4.17 14.93", "F 2.07 1.55 14.49", "F 4.85 3.51 14.48", "F 7.01 5.07 14.34", "F 11.64 8.39 14.32", "F 13.92 10.06 14.32", "F 9.32 6.71 14.32", "O 4.64 0.93 13.31", "Ge 5.17 7.56 13.28", "Ge 8.81 2.50 13.27", "Ge 6.53 0.80 13.22", "Ge 2.84 5.94 13.21", "Ge 11.07 4.21 13.21", "O 5.66 9.38 13.21", "O 3.28 7.73 13.20", "O 6.92 2.63 13.19", "Ge 7.51 9.18 13.19", "O 9.22 4.37 13.18", "O 11.57 6.05 13.17", "O 8.38 0.65 13.16", "O 7.07 7.37 13.15", "O 9.40 9.04 13.15", "Ge 5.75 4.14 13.14", "O 4.70 5.72 13.13", "O 10.68 2.39 13.11", "Ge 12.85 9.27 13.07", "Ge 10.49 7.55 13.06", "Ge 8.12 5.85 13.06", "Ge 1.31 0.94 13.03", "O 6.94 4.99 11.94", "O 0.07 0.01 11.93", "O 11.67 8.39 11.92", "O 9.32 6.70 11.92", "O 4.65 3.34 11.89", "O 2.38 1.70 11.87", "O 5.16 7.57 11.31", "O 6.46 0.84 11.31", "O 8.78 2.53 11.31", "O 2.82 5.88 11.30", "O 11.13 4.21 11.30", "O 7.49 9.26 11.30", "Ge 4.00 6.72 10.10", "Ge 7.64 1.68 10.10", "Ge 9.96 3.35 10.10", "Ge 6.31 8.40 10.10", "Ge 1.68 5.03 10.08", "Ge 5.31 0.01 10.08", "O 7.43 6.85 10.07", "Ge 2.33 1.68 10.06", "O 8.75 0.14 10.06", "O 9.76 8.54 10.05", "O 8.84 4.90 10.05", "O 5.11 5.18 10.04", "O 2.88 8.26 10.04", "O 11.18 6.58 10.04", "O 6.52 3.22 10.03", "O 11.06 1.82 10.02", "O 2.79 3.51 10.01", "Ge 6.97 5.03 10.01", "Ge 0.01 0.00 10.00", "O 5.21 9.93 10.00", "O 4.21 1.54 10.00", "Ge 11.64 8.40 9.99", "Ge 9.30 6.72 9.99", "Ge 4.65 3.35 9.97"]}, "run_times": ["r²SCAN+rVV10 relaxation of the starting surface in our DFT code, with other functionals' single points (156 atoms): 746 s on 16 vCPUs (AMD EPYC).", "r²SCAN+rVV10 relaxations of a gas in our DFT code, with other functionals' single points, 3 runs (2 to 5 atoms): 71 to 1,851 s each on 8 vCPUs (AMD EPYC).", "relaxations with the treatment undone, on the learned potential PET-MAD-S (1.6): 51 s on 16 vCPUs (AMD EPYC 9755).", "HSE06 single points in our DFT code, from r²SCAN+rVV10's states, 2 runs (156 to 168 atoms): 59 to 144 s each on one H100.", "basin hopping on the learned potentials PET-MAD-XS and PET-MAD-S (1.6), 5 runs (168 atoms): 4,868 to 11,807 s each on 16 vCPUs (AMD EPYC, Intel Xeon).", "random changes to structures, with no calculation, 2 runs: 10 to 11 s each on 4 vCPUs (Intel Xeon).", "relaxations with a learned potential, and not DFT, 5 runs (168 atoms): 4 to 56 s each on one shared H100.", "r²SCAN+rVV10 relaxations of a coverage's candidates in our DFT code, with other functionals' single points, 3 runs (168 atoms): 1,737 to 7,098 s each on 16 vCPUs (AMD EPYC 9755, Intel Xeon).", "r²SCAN+rVV10 relaxations of the surfaces that products leave behind, in our DFT code, with other functionals' single points (165 atoms): 2,724 s on 16 vCPUs (AMD EPYC 9755)."]}